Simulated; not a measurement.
{"formula": "RhAs3", "space_group": "Im-3", "property": "the elastic constants, and the bulk, shear and Young's moduli", "method": {"name": "small strains, starting from the crystal as relaxed in r²SCAN+D3", "program": "our DFT code", "run_in": "r²SCAN+D3", "as_run": ["Our DFT code strained the relaxed crystal, in r²SCAN+D3."], "in_general": "The cell is strained slightly along each independent direction, its atoms are relaxed, and the elastic constants are read from the stresses, in the ground state's own method and magnetic order. The moduli are Hill's means for a dense polycrystal at 0 K. They say how a perfect crystal gives at first, and nothing of when it yields or breaks. Our DFT code, VASP or ABINIT gives the forces and stresses, and our own scripts fit the constants to them. Outside our DFT code they also relax the atoms, and they correct VASP's stress for its cutoff."}, "notes": ["Our DFT code strained the relaxed crystal, in r²SCAN+D3."], "structure": {"cell": {"a": 8.458}, "sites": [["Rh", "8c", 0.25, 0.25, 0.25], ["As", "24g", 0, 0.1456, 0.3484]], "relaxed_in": "r²SCAN+D3", "starting_structure": "a measured one from the Crystallography Open Database"}, "values": {"bulk_modulus_in_GPa": 134, "shear_modulus_in_GPa": 86, "Young's_modulus_in_GPa": 212}, "notes_on_the_results": {"notes": ["Elastic constants in GPa (atoms relaxed under strains of about 2%): C₁₁ = 258, C₁₂ = 71.5, C₄₄ = 81.5.", "A polycrystal, by Hill's mean: bulk modulus 134 GPa, shear modulus 86.0 GPa, Young's modulus 212 GPa, Poisson's ratio 0.23."]}, "run_times": {"this_calculation": ["Our DFT code, r²SCAN+D3 relaxation in a fixed cell for the elastic constants, 2 runs (16 atoms, 10×10×10 k-mesh): 3.6 min (5 steps) and 5.6 min (4 steps) on 16 vCPUs."]}}